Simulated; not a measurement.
{"formula": "Ag2Nb(S2)(P2S6)", "space_group": "Pnma", "property": "relaxed structure and ground state", "method": {"name": "r²SCANh", "program": "dft", "in_general": "The crystal is relaxed with density functional theory in a plane-wave PAW code, using r²SCANh, a hybrid of r²SCAN with a tenth of exact exchange, with spin. DFT starts from a learned potential's guess (PET-MAD or PET-OMat) where that lies near the starting structure, and from the starting structure too where the guess goes far. A few collinear magnetic orders are tried wherever a moment survives, and the relaxation keeps the starting symmetry unless such an order lowers it. All this is at 0 K, for perfectly ordered crystals, without zero-point energy, spin–orbit coupling, a Hubbard U or long-range dispersion forces. Here r²SCAN relaxes each crystal first and searches its magnetic orders. r²SCANh then relaxes it again on a coarser k-mesh, and its energy is corrected to the usual mesh by the change that r²SCAN shows between the two. That leaves an error of about 2 meV per atom in an insulator, and up to 20 in a metal. Where both functionals give a crystal no moments and a gap of over 0.15 eV, and r²SCAN shows that the coarser mesh displaces its structure, that is corrected in the same way."}, "values": {"volume_Å3_per_atom": 21.58, "density_g_per_cm3": 3.71, "formation_energy_eV_per_atom": -0.515, "band_gap_eV": 2.58, "least_direct_gap_eV": 2.63, "magnetic_order": "none"}, "structure": {"cell": {"a": 12.403, "b": 26.622, "c": 6.798}, "sites": [["Ag", "8d", 0.0825, 0.0565, 0.0013], ["Ag", "8d", 0.1541, 0.0402, 0.534], ["Nb", "8d", 0.1381, 0.6963, 0.972], ["P", "8d", 0.1118, 0.6066, 0.3139], ["P", "8d", 0.1633, 0.6075, 0.6316], ["S", "4c", 0.0263, 0.25, 0.0533], ["S", "4c", 0.1974, 0.25, 0.5018], ["S", "4c", 0.2917, 0.25, 0.742], ["S", "4c", 0.4331, 0.25, 0.2048], ["S", "8d", 0.0135, 0.6647, 0.2562], ["S", "8d", 0.0277, 0.6222, 0.785], ["S", "8d", 0.036, 0.5386, 0.287], ["S", "8d", 0.2436, 0.541, 0.6773], ["S", "8d", 0.2384, 0.1659, 0.1834], ["S", "8d", 0.2458, 0.6206, 0.1538]], "relaxed_in": "r²SCANh", "starting_structure": "a measured one from the Crystallography Open Database", "before_relaxation": {"space_group": "Pnma", "cell": {"a": 12.219, "b": 26.372, "c": 6.752}, "sites": [["Ag", "8d", 0.0848, 0.0546, 0.0133], ["Ag", "8d", 0.1493, 0.0437, 0.5078], ["Nb", "8d", 0.1325, 0.6956, 0.9667], ["P", "8d", 0.1068, 0.6064, 0.3074], ["P", "8d", 0.1576, 0.6071, 0.6257], ["S", "4c", 0.0351, 0.25, 0.0604], ["S", "4c", 0.2002, 0.25, 0.4996], ["S", "4c", 0.2977, 0.25, 0.7404], ["S", "4c", 0.4388, 0.25, 0.1957], ["S", "8d", 0.005, 0.6645, 0.251], ["S", "8d", 0.0188, 0.6228, 0.7765], ["S", "8d", 0.0309, 0.5375, 0.2804], ["S", "8d", 0.2346, 0.5393, 0.6737], ["S", "8d", 0.2417, 0.1659, 0.1764], ["S", "8d", 0.2434, 0.6213, 0.1479]]}}, "measured": ["The calculation began from the structure of COD 1509676 (Wu and Bensch, Journal of Solid State Chemistry, 2008, doi:10.1016/j.jssc.2008.11.017)."], "notes_on_the_results": {"notes": ["Relaxed Ag₂Nb(S₂)(P₂S₆): space group Pnma, 104 atoms in the primitive cell, 21.58 Å³ per atom, 3.71 g/cm³", "Neighbours: Ag1 has 4 S (2 at 2.50, 1 at 2.65 and 1 at 3.24 Å) and 1 Ag at 3.33 Å [AgS₄, with angles of 75 to 148°; 2 more S at 3.57 to 3.61 Å]. Ag2 has 5 S at 2.60 to 3.06 Å and 1 Ag at 3.33 Å. Nb has 8 S at 2.47 to 2.72 Å and 1 Nb at 2.86 Å. P1 and P2 have 3 S at 2.01 to 2.05 Å and 1 P at 2.25 Å. S1, S2, S3 and S4 have 1 S at 2.01 Å and 2 Nb at 2.47 to 2.50 Å. S5 and S9 have 1 P at 2.01 Å and 1 Nb at 2.61 to 2.62 Å (P–S–Nb 91 to 92°). S6 and S10 have 1 P at 2.02 Å, 1 Ag at 2.60 to 2.65 Å and 1 Nb at 2.72 Å. S7 has 1 P at 2.05 Å and 4 Ag (2 at 2.50 to 2.65 and 2 at 3.06 to 3.24 Å). S8 has 1 P at 2.05 Å and 3 Ag (1 at 2.50, 1 at 2.62 and 1 at 2.74 Å). The shortest Ag–P distance is 3.49 Å.", "DFT ends in this structure both from the starting structure and from a learned potential's guess. Those two relaxations were in r²SCAN, from whose result r²SCANh went on.", "Formation energy: −0.515 eV per atom, from fcc Ag (space group Fm-3m), bcc Nb (space group Im-3m), black P (space group Cmce; measured enthalpies usually start from red P or else from white P, which lies higher) and orthorhombic S₈ (space group Fddd).", "Magnetism: no moments.", "r²SCAN had relaxed the crystal to 21.62 Å³ per atom.", "Band gap (r²SCANh): 2.58 eV, indirect, from Γ to a point near k = (0, 0, 0.17). At their nearest, the two edges' k-points lie 0.15 Å⁻¹ apart. The least direct gap is 2.63 eV, at Γ. On this structure r²SCAN's gap is 1.94 eV, and its least direct gap is 1.97 eV. Here k is in the reciprocal axes of the conventional cell."]}, "run_times": {"this_calculation": ["The learned potential PET-MAD, first guess at the structure, which DFT may not use (104 atoms): 31 s on 4 vCPUs (AMD EPYC).", "r²SCAN single point, 4 runs (104 atoms): from 49 s (16 k-points) to 1.9 min (6 k-points, spin-polarised) on 16 vCPUs, summing to 4.8 min.", "r²SCAN single point (104 atoms, 2 k-points): 34 s on 4 vCPUs (AMD EPYC).", "r²SCAN relaxation, 2 runs (104 atoms, 6 k-points): 75 s (11 steps) and 2.6 min (13 steps) on 16 vCPUs (AMD EPYC).", "r²SCANh relaxation (104 atoms, 2 k-points, 7 steps): 3.5 min on 32 vCPUs (Intel Xeon).", "r²SCAN single point with band energies, 2 runs (104 atoms, 6 k-points): 67 s (bands at 20 k-points) and 85 s (bands at 25 k-points) on 16 vCPUs (AMD EPYC).", "r²SCANh single point with band energies (104 atoms, 4 k-points, bands at 1 k-point): 6.5 min on 32 vCPUs (Intel Xeon).", "Together these used 8.4 vCPU-hours."]}}